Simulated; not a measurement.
{"formula": "NaMg2InF8", "space_group": "Cmmm", "property": "refractive index and optical absorption", "method": {"name": "r²SCAN by independent particles, moved to HSE06's gap, without excitons, local fields, phonons or spin–orbit coupling", "program": "dft", "known_error": "In our tests on 54 crystals with direct gaps over 1.2 eV, it missed the refractive index measured below the gap by 3% on average, while Abbe numbers were about a quarter too high, and absorption near the edge was often only half the measured."}, "notes": ["The onsets rest on HSE06's gap, which is too narrow in such halides, and leave out excitons, which lower a real edge and so take back part of that error. In our tests on five, that gap lay from 1.5 eV under the measured edge of absorption to 0.3 above it.", "The remaining notes are on the crystal's structure and ground state.", "The gap of a halide in r²SCAN is typically 25 to 35% too narrow, by our tests."], "structure": {"cell": {"a": 6.805, "b": 6.86, "c": 6.364}, "sites": [["Na", "2a", 0, 0, 0], ["Mg", "4l", 0, 0.5, 0.2392], ["In", "2d", 0, 0, 0.5], ["F", "4i", 0, 0.3183, 0], ["F", "4j", 0, 0.3102, 0.5], ["F", "8o", 0.2113, 0, 0.2685]], "relaxed_in": "r²SCAN", "starting_structure": "a calculated one from the Alexandria database"}, "values": {"refractive_index_at_long_wavelengths": 1.4, "electronic_permittivity": 1.97, "refractive_index_at_589_nm": 1.41, "refractive_index_at_589_nm_by_polarisation": {"along a": 1.41, "along b": 1.4, "along c": 1.42}, "birefringence_at_long_wavelengths": 0.015, "birefringence_at_589_nm": 0.016, "abbe_number": 97, "onset_of_direct_absorption_at_1_per_μm_eV": 7.48, "onset_above_band_gap_eV": 0.18, "onset_of_direct_absorption_at_10_per_μm_eV": 8.43, "direct_absorption_at_589_nm_per_μm": 0, "efficiency_of_an_ideal_solar_cell_0.5_μm_thick_by_direct_absorption_percent": 0.0}, "ground_state": {"method": "r²SCAN", "program": "dft", "energy_above_hull_meV_per_atom": 28, "magnetic_order": "none"}, "notes_on_the_results": {"notes": ["Every transition is moved up by 1.45 eV, which makes the least direct gap 7.31 eV, as in HSE06. That is also its band gap, to within 0.02 eV.", "The transition across r²SCAN's least direct gap, at Γ, is weak: its Kane energy 2|p|²/m is 0.57 eV, as a mean over polarisations (0.00 along a, 1.7 along b and 0.00 along c). The first transition at that point whose mean Kane energy is 1 eV or more lies 0.83 eV higher.", "Some polarisation reaches 1 per μm at 7.33 eV, and at 8.06 eV all of them do, a spread of 0.73 eV. By axis, it is first reached at 7.55 eV along a, 7.33 eV along b and 8.06 eV along c.", "Up to 14 eV, the mean ε₂, smoothed by 0.1 eV, has peaks of 0.81 at 9.0 eV, 0.99 at 11.7 eV and 1.1 at 12.4 eV."]}, "run_times": {"this_property": ["HSE06 single point (12 atoms, 32 k-points): 7 s on 16 vCPUs (Intel Xeon).", "r²SCAN single point with independent-particle optics (12 atoms, 96 k-points, 48-point k-mesh for the optics, 85 bands, k·p interpolation between the k-points): 51 s on 4 vCPUs (Intel Xeon).", "r²SCAN single point with independent-particle optics (12 atoms, 96 k-points, 1 k-point for the optics, 24 empty bands): 15 s on 4 vCPUs (Intel Xeon).", "Together these used 6.3 vCPU-minutes."]}}